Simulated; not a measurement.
{"formula": "KLiCrO4", "space_group": "Pna2_1", "property": "elastic stiffness", "method": {"name": "r²SCAN, from the stresses under strains of about 1% with the atoms relaxed, at 0 K", "program": "dft", "known_error": "In our tests of r²SCAN on semiconductors and insulators without moments, the bulk modulus was typically 6% from the measured one (167 crystals), and the shear modulus 4%, mostly too high (57)."}, "notes": ["The constants are the independent ones, in Voigt's notation, with x along a and y in the plane of a and b.", "The first three moduli are a polycrystal's, as Hill's means of Reuss's and Voigt's bounds, and they give the sound speeds and the Debye temperature. The hydrostatic bulk modulus is a single crystal's, in the limit of zero pressure. The minimum conductivity is Cahill's estimate of what vibrations alone would carry in the same solid fully disordered, at high temperature, and isn't the crystal's.", "An elastically stable crystal can still have unstable vibrations.", "The remaining notes are on the crystal's structure and ground state.", "In a chromate or an alkali metal's vanadate, the gap in r²SCAN can be too wide, as four were by 15 to 23% in our tests."], "values": {"bulk_modulus_GPa": 30.8, "shear_modulus_GPa": 16.8, "young_modulus_GPa": 42.5, "poisson_ratio": 0.27, "elastically_stable": true, "elastic_constants_GPa": {"C11": 51.2, "C12": 21.9, "C13": 20.7, "C22": 47.6, "C23": 19.9, "C33": 53.6, "C44": 22.9, "C55": 18.2, "C66": 14.2}, "density_g_per_cm3": 2.6, "hydrostatic_bulk_modulus_GPa": 30.8, "bulk_modulus_bounds_GPa": [30.8, 30.8], "shear_modulus_bounds_GPa": [16.4, 17.1], "universal_anisotropy_index": 0.18, "bulk_over_shear_modulus": 1.84, "young_moduli_along_x_y_z_GPa": [38.2, 35.5, 42.0], "linear_compressibilities_along_x_y_z_per_TPa": [10.3, 12.0, 10.2], "longitudinal_sound_speed_km_per_s": 4.52, "transverse_sound_speed_km_per_s": 2.54, "mean_sound_speed_km_per_s": 2.82, "debye_temperature_K": 343, "minimum_lattice_thermal_conductivity_W_per_m_K": 0.89}, "structure": {"cell": {"a": 8.316, "b": 19.302, "c": 5.159}, "sites": [["K", "4a", 0.0213, 0.2356, 0], ["K", "4a", 0.1777, 0.5504, 0.5276], ["Li", "4a", 0.0029, 0.0566, 0.5439], ["Li", "4a", 0.193, 0.3444, 0.5428], ["Cr", "4a", 0.2026, 0.6768, 0.0438], ["Cr", "4a", 0.2171, 0.927, 0.5384], ["O", "4a", 0.0284, 0.6494, 0.1524], ["O", "4a", 0.0535, 0.9612, 0.6726], ["O", "4a", 0.1343, 0.4796, 0.0847], ["O", "4a", 0.1539, 0.1253, 0.6508], ["O", "4a", 0.1914, 0.9185, 0.2215], ["O", "4a", 0.2033, 0.6781, 0.7285], ["O", "4a", 0.2333, 0.7556, 0.1544], ["O", "4a", 0.2446, 0.352, 0.1712]], "relaxed_in": "r²SCAN", "starting_structure": "a measured one from the Crystallography Open Database"}, "ground_state": {"method": "r²SCAN", "program": "dft", "energy_above_hull_meV_per_atom": 0, "magnetic_order": "none"}, "run_times": {"this_property": ["r²SCAN relaxation in a fixed cell for the elastic constants, 7 runs (56 atoms, 24 k-points): from 74 s (5 steps) to 2.4 min (6 steps) on 16 vCPUs (Intel Xeon), summing to 13 min."]}}